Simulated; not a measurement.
{"formula": "ZrB2", "space_group": "P6/mmm", "property": "relaxed structure and ground state", "method": {"name": "SCAN", "program": "VASP 6.6.1", "in_general": "The crystal is relaxed with density functional theory in VASP, a plane-wave PAW code, using SCAN, a meta-GGA functional, with spin. DFT starts from a learned potential's guess (PET-MAD or PET-OMat) where that lies near the starting structure, and from the starting structure too where the guess goes far. A few collinear magnetic orders are tried wherever a moment survives, and the relaxation keeps the starting symmetry unless such an order lowers it. All this is at 0 K, for perfectly ordered crystals, without zero-point energy, spin–orbit coupling, a Hubbard U or long-range dispersion forces. VASP gives the energies, forces and stresses, and our own optimiser moves the atoms and the cell, with the stress corrected for the finite cutoff."}, "structure": {"cell": {"a": 3.162, "c": 3.553}, "sites": [["Zr", "1a", 0, 0, 0], ["B", "2d", "1/3", "2/3", 0.5]], "relaxed_in": "SCAN", "starting_structure": "a measured one from the Crystallography Open Database", "before_relaxation": {"space_group": "P6/mmm", "cell": {"a": 3.165, "c": 3.52}, "sites": [["Zr", "1a", 0, 0, 0], ["B", "2d", "1/3", "2/3", 0.5]]}}, "values": {"volume_Å3_per_atom": 10.25, "density_g_per_cm3": 6.09, "formation_energy_eV_per_atom": -1.044, "band_gap_eV": 0.0, "magnetic_order": "none"}, "measured": ["Measured at an unlisted temperature: a = 3.165 Å and c = 3.520 Å (Inorganic Materials (USSR) 8, 669, 1972; COD 1510856). The relaxed volume is 0.8% larger."], "notes_on_the_results": {"notes": ["Relaxed ZrB₂: space group P6/mmm, 3 atoms in the primitive cell, 10.25 Å³ per atom, 6.09 g/cm³", "Neighbours: Zr has 12 B at 2.55 Å and 8 Zr (6 at 3.16 and 2 at 3.55 Å). B has 3 B at 1.83 Å and 6 Zr at 2.55 Å.", "Formation energy: −1.044 eV per atom, from ω-Zr (space group P6/mmm; SCAN puts this form 15 meV per atom lower than hcp Zr) and α-rhombohedral B (space group R-3m).", "Magnetism: no moments. No lower state came from starting with parallel spins.", "Band gap (SCAN): none, so it is a metal. Its electrons could fill whole bands, but these overlap the next by at least 1.46 eV. The density of states at the Fermi level, averaged over about 0.1 eV, is 0.09 per eV per atom."]}, "run_times": {"this_calculation": ["VASP, SCAN single point, 3 runs (3 atoms, light settings): from 27 s (900 k-points) to 8.4 min (180 k-points, spin-polarised) on 4 vCPUs, summing to 10 min.", "The learned potential PET-OMat, finite-difference Hessian to precondition DFT's relaxation, 2 runs (3 atoms): 11 s each on 4 vCPUs (AMD EPYC).", "VASP, SCAN relaxation, 2 runs (3 atoms, 3 steps): 69 s (900 k-points) and 2.2 min (4,335 k-points) on 4 vCPUs.", "VASP, SCAN single point with band energies (3 atoms, 1,617 k-points, bands at 288 k-points): 86 s on 4 vCPUs (AMD EPYC).", "Together these used 61 vCPU-minutes."]}}